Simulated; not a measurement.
{"formula": "Ba2CuGa3", "space_group": "Pmm2", "property": "Bader charges", "method": {"name": "r²SCAN, with Bader's analysis of the density", "program": "our DFT code", "known_error": "In our tests on over 100 crystals, our DFT code's and VASP's mean charges of an element differed by 0.01 e in the median, and by about 0.3 e at most, in perchlorates, where our DFT code's match a calculation with all the electrons."}, "notes": ["Sites are numbered by element in the order of the structure's list, and are given only where an element's atoms differ by 0.05 e or more.", "A Bader charge is not an oxidation state: in a salt it's usually smaller, and in an alloy it also counts how the atoms share the space.", "Our own script averages the atoms' charges, and gives any maximum of the density on a bond between two like atoms of a non-metal or metalloid to those atoms.", "Electrons between the atoms, as in an electride, count as an atom's unless the density has a maximum there.", "The remaining notes are on the crystal's structure and ground state.", "r²SCAN can give a metal moments that are too large, or that the real one lacks, and can choose the wrong order."], "structure": {"cell": {"a": 4.362, "b": 5.004, "c": 7.646}, "sites": [["Ba", "1a", 0, 0, 0], ["Ba", "1c", 0.5, 0, 0.4949], ["Cu", "1b", 0, 0.5, 0.3327], ["Ga", "1b", 0, 0.5, 0.6609], ["Ga", "1d", 0.5, 0.5, 0.1674], ["Ga", "1d", 0.5, 0.5, 0.8306]], "relaxed_in": "r²SCAN", "starting_structure": "a calculated one from the Alexandria database"}, "values": {"mean_charges_e": {"Ba": 1.21, "Cu": -0.58, "Ga": -0.61}, "charges_of_unlike_sites_e": {"Ga1": -0.62, "Ga2": -0.58, "Ga3": -0.64}, "mean_basin_volumes_Å3": {"Ba": 29.6, "Cu": 24.2, "Ga": 27.8}}, "ground_state": {"method": "r²SCAN", "program": "our DFT code", "energy_above_hull_meV_per_atom": 62, "magnetic_order": "ferromagnetic", "kind_of_order_is_decided_in_this_method": false}, "run_times": {"this_property": ["Our DFT code, r²SCAN single point with Bader charges (6 atoms, 540 k-points, spin-polarised): 2.2 min on 4 vCPUs (AMD EPYC)."]}}